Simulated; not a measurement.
{"formula": "LaIr4Ge6", "space_group": "I-42m", "property": "orbital make-up of the electronic states", "method": {"name": "r²SCAN, with Löwdin's projections of the states", "program": "our DFT code", "known_error": "In our tests on 61 crystals, our DFT code and VASP agreed within 0.05 eV on a centre and 1 point on a share nine times in ten, but another choice of orbitals often changes a share by 10 to 60% of itself, and typically moves a centre by 0.1 eV, or by 0.3 for an early metal's d and 0.7 for a metal's p."}, "notes": ["Our DFT code projects the states on free atoms' orbitals, made orthogonal by Löwdin's method, and our own script averages over energy, so counts and shares are approximate.", "A shell's centre is the mean energy of the middle 80% of its filled states, over all its element's atoms, and its marks are the means around their 10% and 90% points. Its count includes its share of the bonds, so a formally empty shell has one too.", "Energies are from the Fermi level, and states are counted down to −12 eV, or −17 for La 5d, Ge 4s and Ge 4p. A shell may have gaps between its marks, so its centre is a mean and needn't be a level. Weight in a distant band can pull a mark far out, and the centre too.", "Densities of states are of both spins, and are converged to about 5%, except beside narrow peaks and in dips. Those at the Fermi level are averaged over about 0.1 eV, so beside a steep edge they take in its tail.", "The rest of the states lies in shells that aren't named, such as most elements' outer s, or in no orbital, as between the atoms. Most metals' empty p shells aren't projected on, so their neighbours' counts and shares take in part of that weight.", "The d shell of La is wide enough to take in part of the neighbours' states, so its weight in the filled states and at the Fermi level can be too high.", "The f shell of La is empty in the free atom, so its count is mixed in from other states, and its weight in the filled states and at the Fermi level depends much on the projection.", "These states are calculated without spin–orbit coupling, which would split Ir 5d."], "structure": {"cell": {"a": 6.689, "c": 8.94}, "sites": [["La", "2a", 0, 0, 0], ["Ir", "8i", 0.1817, 0.1817, 0.4115], ["Ge", "4c", 0, 0.5, 0], ["Ge", "8i", 0.1701, 0.1701, 0.693]], "relaxed_in": "r²SCAN", "starting_structure": "a calculated one from the Alexandria database"}, "values": {"filled_shells": {"La 5d": {"electrons_per_atom": 2.1, "centre_eV": -3.94, "lower_mark_eV": -9.5, "upper_mark_eV": -1.2}, "La 4f": {"electrons_per_atom": 0.2, "centre_eV": -2.56, "lower_mark_eV": -5.8, "upper_mark_eV": -0.6}, "Ir 5d": {"electrons_per_atom": 8.0, "centre_eV": -3.97, "lower_mark_eV": -6.8, "upper_mark_eV": -2.1}, "Ge 4s": {"electrons_per_atom": 1.4, "centre_eV": -9.59, "lower_mark_eV": -11.7, "upper_mark_eV": -4.3}, "Ge 4p": {"electrons_per_atom": 2.6, "centre_eV": -4.3, "lower_mark_eV": -8.2, "upper_mark_eV": -1.4}}, "states_at_the_fermi_level_per_eV_per_atom": 0.2, "mean_states_per_eV_per_atom_in_ranges_from_the_fermi_level": {"−1.5 to 0 eV": 0.22, "−0.3 to 0 eV": 0.18, "0 to 0.3 eV": 0.42, "0 to 1.5 eV": 0.52}, "shares_at_the_fermi_level_percent": {"Ge 4p": 45, "Ir 5d": 31, "La 5d": 10, "Ge 4s": 6, "La 4f": 3, "the rest": 5}, "states_at_the_fermi_level_per_eV_per_atom_of_its_element": {"La 5d": 0.22, "La 4f": 0.056, "Ir 5d": 0.17, "Ge 4s": 0.023, "Ge 4p": 0.17}}, "ground_state": {"method": "r²SCAN", "program": "our DFT code", "energy_above_hull_meV_per_atom": 32, "magnetic_order": "none"}, "notes_on_the_results": {"notes": ["Within 1.5 eV of the Fermi level the density of states, per eV and atom and averaged over about 0.1 eV, is highest (0.75) at +1.00 eV. Within 1.5 eV of the Fermi level it is lowest (0.14) at −1.25 eV."]}, "run_times": {"this_property": ["Our DFT code, r²SCAN single point with density of states (11 atoms, 8×8×8 k-mesh, 14×14×14 k-mesh for the density of states): 47 s on 16 vCPUs (AMD EPYC)."]}}